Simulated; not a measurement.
{"formula": "La8SiAs3Te4", "space_group": "R-3m", "property": "electric field gradients and quadrupole couplings", "method": {"name": "r²SCAN+rVV10", "program": "dft", "known_error": "In our tests on 74 crystals, 83 quadrupole couplings of various elements lay typically 10% from the measured ones, and within 25% four times in five, though small ones can be far off."}, "notes": ["The gradients are for atoms at rest. Vzz is the tensor's principal value of largest size. A coupling is the size of eQVzz/h, for the isotope's tabulated quadrupole moment Q (Stone, IAEA, INDC(NDS)-0833, 2021). A site's number counts its element's sites in the structure's order.", "Spin–orbit coupling is left out, which can move the gradients at and beside Te. In our tests it moved some heavy elements' by next to nothing, and Bi's in Bi₂Se₃ by over half."], "caution": "Some of these results are doubtful; see the notes after them.", "values": {"sites": {"La1": {"Vzz_1e21_V_per_m2": 0.42, "asymmetry": 0.0, "isotope": "139La", "quadrupole_coupling_size_MHz": 2.1, "highest_NQR_line_MHz": 0.45}, "La2": {"Vzz_1e21_V_per_m2": -2.04, "asymmetry": 0.13, "isotope": "139La", "quadrupole_coupling_size_MHz": 10.1, "highest_NQR_line_MHz": 2.17}, "Si": {"Vzz_1e21_V_per_m2": 0.38, "asymmetry": 0.0}, "As": {"Vzz_1e21_V_per_m2": 1.08, "asymmetry": 0.7, "Vzz_axis": "along c", "isotope": "75As", "quadrupole_coupling_size_MHz": 8.09, "highest_NQR_line_MHz": 4.36}, "Te1": {"Vzz_1e21_V_per_m2": null}, "Te2": {"Vzz_1e21_V_per_m2": 1.38, "asymmetry": 0.69}}}, "structure": {"cell": {"a": 8.885, "c": 22.244}, "sites": [["La", "6c", 0, 0, 0.2585], ["La", "18h", 0.1653, 0.8347, 0.0748], ["Si", "3a", 0, 0, 0], ["As", "9e", 0.5, 0, 0], ["Te", "3b", 0, 0, 0.5], ["Te", "9d", 0.5, 0, 0.5]], "relaxed_in": "r²SCAN+rVV10", "starting_structure": "a calculated one from the Alexandria database"}, "ground_state": {"method": "r²SCAN+rVV10", "program": "dft", "energy_above_hull_meV_per_atom": 0, "magnetic_order": "none"}, "notes_on_the_results": {"notes": ["In 10²¹ V/m², Vzz comes out as +0.39 (asymmetry 0.00) at Te1. That isn't given as a value, since it changes much with the k-points.", "At As, a coarser mesh of k-points changes the gradient by 6%.", "By Löwdin's projections, As's p orbital along the axis of Vzz holds 1.33 electrons, and the two across it 1.32 each on average. These counts move charge from anions to cations, so they compare only between sites with like neighbours, and to about 0.03 electron. In our tests an imbalance of under 0.2 electron followed the gradient poorly.", "At La1, La2, Si and Te2, a coarser mesh of k-points may change the gradient by up to a quarter, or by 0.04 × 10²¹ V/m² where it is small."]}, "run_times": {"this_property": ["r²SCAN+rVV10 single point with electric field gradients, 2 runs (16 atoms): 17 s (6×6×6 k-mesh) and 26 s (7×7×7 k-mesh) on 16 vCPUs (AMD EPYC).", "r²SCAN+rVV10 single point (16 atoms, 432 k-points): 32 s on 16 vCPUs (AMD EPYC).", "Together these used 20 vCPU-minutes."]}}